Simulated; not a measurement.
{"reaction": "PMe2(NMe2) → PMe2 + NMe2", "what": "Loss of NMe2 from (dimethylamino)dimethylphosphine as a radical, in the gas", "ligands": {"Me": "methyl", "NMe2": "dimethylamido"}, "about": "Each species is calculated as one uncharged molecule in vacuum, in its lowest form found, whatever its form in a real solid, liquid or vapour. Molecules are chosen to fill series, and some have never been made.", "series": ["Loss of NMe2 from MMe2(NMe2) as a radical, in the gas", "Loss of X from PMe2X as a radical, in the gas", "Loss of NMe2 from P(NMe2)Z2 as a radical, in the gas"], "method": {"program": "The DFT code, in Gaussian basis sets, with all electrons and scalar relativity (X2C).", "structures": "Shapes, conformers and spins were searched with the learned potential OrbMol-v2. The lowest few of each spin were then relaxed in PBE0-D3(BJ), which also gave the harmonic vibrations. That used x2c-TZVPPall on C and H, and the energies' basis on other atoms.", "energies": "Single points on those structures, each with a search for lower electronic states, in x2c-TZVPPall (quadruple zeta from K on) with added diffuse functions, and with no counterpoise correction. Open shells are unrestricted, and so is a singlet where that lowers it. Each species has the spin that is lowest in ωB97M-V, which is the main method. ωB97M(2) is a double hybrid.", "CCSD(T)": "On restricted Hartree–Fock orbitals, in x2c-TZVPPall, plus MP2's change on going to x2c-QZVPPall with added diffuse functions. Hf to Hg instead have cc-pwCVTZ-PP and cc-pwCVQZ-PP, with core potentials. The valence is correlated, with any shells just under it, and the rest is frozen. It isn't extrapolated to a complete basis.", "thermal_terms": "An ideal gas at 1 bar, of rigid rotors with PBE0-D3(BJ)'s unscaled harmonic vibrations. The entropy of modes under about 100 cm⁻¹ is damped by Grimme's formula. Only one conformer counts, so entropies and free energies of floppy molecules are rough. All the methods share these terms, and the spin–orbit shift.", "charges_and_bond_orders": "Intrinsic charges and spin populations come from the DFT code's own form of intrinsic atomic orbitals, and bond orders are Wiberg–Mayer indices in similar orbitals.", "spin_orbit_coupling": "Only degenerate radicals' first-order lowering is counted, from their PBE0 orbitals, or for a free atom from the DFT code's built-in PBE atom."}, "check_against_measurements": "This reaction counts as unchecked, as the check had too few cases like it. On 36 measured main-group bond enthalpies (nearly all to H, halogens or alkyls, and none of them to Ga or In), ωB97M-V is off by a mean of 10 kJ/mol (3.1%), and passes the marks that were set beforehand.", "check_of_the_search": "Of 139 random reactions that were searched again, with 2.5 times the effort and other random starts, 0 of 263 species and 2 of 32 saddles came out over 4 kJ/mol lower. The largest fall in a barrier was 41 kJ/mol (13%). The reaction enthalpies moved by a mean of 0.1 kJ/mol (0.04%). That leaves out 1 whose repeat hadn't ended.", "products_less_reactants": {"enthalpy_at_298_K_kJ_per_mol": {"ωB97M-V": 295.2, "PBE0-D3(BJ)": 276.4, "r²SCAN-D4": 258.3, "ωB97M(2)": 300.0, "CCSD(T)": 292.8}, "agreement": "The 5 values agree on its sign. They span 42 kJ/mol, or 14% of ωB97M-V's.", "its_parts_kJ_per_mol": {"ωB97M-V electronic energy": 310.0, "spin–orbit shift": 0.0, "PBE0-D3(BJ) zero-point energy": -18.8, "heating to 298 K": 3.9}, "PBE0-D3(BJ)_entropy_at_298_K_J_per_mol_K": 187, "ωB97M-V_Gibbs_energy_at_1_bar_kJ_per_mol": {"298 K": 239, "500 K": 202, "700 K": 165}, "D3(BJ)_dispersion's_part_of_PBE0's_value_kJ_per_mol": 15.0}, "the_broken_bond_in_PBE0-D3(BJ)": {"ligand": "NMe2", "distances_Å": {"P–N": 1.705}, "bond_order": 0.93, "relaxed_force_constant_N_per_m": 345, "ligand's_intrinsic_charge_e": -0.29, "ligand's_Bader_charge_e": -0.7, "electronic_energy_to_part_the_unrelaxed_fragments_kJ_per_mol": 294, "their_relaxation_afterwards_kJ_per_mol": {"the rest": -2, "the ligand": -2}}, "ceilings_on_the_rate": {"method": "A rough ceiling, as no path was searched: the equilibrium constant, times the rate at which the two products would rejoin if every collision of hard spheres 5 Å across did so, and at most kT/h. A barrier to rejoining, a change of spin or the need to line up makes the real rate lower, perhaps by powers of ten. It's the forward rate alone, in the high-pressure limit, so a small molecule at a reactor's pressure can be far slower, and a surface far faster. The rates aren't checked against measurements, and an error of 10 kJ/mol changes one 8-fold at 300 °C. The methods share their entropies, whose error can be tenfold too, and isn't in the spread.", "200 °C": {"log10_of_the_rate_per_s": {"ωB97M-V": -12.9, "PBE0-D3(BJ)": -10.9, "r²SCAN-D4": -8.9, "ωB97M(2)": -13.5, "CCSD(T)": -12.7}, "spread_across_methods_in_powers_of_ten": 4.6, "in_ωB97M-V": {"set_by": "the products' parting", "ΔH_kJ_per_mol": 294, "log10_of_the_prefactor_of_exp(−ΔH/RT)_per_s": 19.5}}, "300 °C": {"log10_of_the_rate_per_s": {"ωB97M-V": -7.3, "PBE0-D3(BJ)": -5.6, "r²SCAN-D4": -4.0, "ωB97M(2)": -7.8, "CCSD(T)": -7.1}, "spread_across_methods_in_powers_of_ten": 3.8, "in_ωB97M-V": {"set_by": "the products' parting", "ΔH_kJ_per_mol": 293, "log10_of_the_prefactor_of_exp(−ΔH/RT)_per_s": 19.4}}, "400 °C": {"log10_of_the_rate_per_s": {"ωB97M-V": -3.4, "PBE0-D3(BJ)": -1.9, "r²SCAN-D4": -0.5, "ωB97M(2)": -3.8, "CCSD(T)": -3.2}, "spread_across_methods_in_powers_of_ten": 3.2, "in_ωB97M-V": {"set_by": "the products' parting", "ΔH_kJ_per_mol": 292, "log10_of_the_prefactor_of_exp(−ΔH/RT)_per_s": 19.3}}}, "species": [{"species": "PMe2(NMe2)", "name": "(dimethylamino)dimethylphosphine", "formula": "C4H12NP", "spin": "singlet", "starts_relaxed": {"by the learned potential": 24, "by DFT, until clearly higher": 1}, "in_PBE0-D3(BJ)": {"bonds_to_the_centre": [{"ligand": "Me", "count": 1, "distances_Å": {"P–C": 1.845}, "bond_order": 0.93, "relaxed_force_constant_N_per_m": 273, "ligand's_intrinsic_charge_e": -0.22}, {"ligand": "Me", "count": 1, "distances_Å": {"P–C": 1.834}, "bond_order": 0.96, "relaxed_force_constant_N_per_m": 290, "ligand's_intrinsic_charge_e": -0.2}, {"ligand": "NMe2", "count": 1, "distances_Å": {"P–N": 1.705}, "bond_order": 0.93, "relaxed_force_constant_N_per_m": 345, "ligand's_intrinsic_charge_e": -0.29}], "angles_degrees": {"C–P–C": [98], "C–P–N": [102, 105]}, "centre's_charge_e": {"intrinsic": 0.7, "Bader": 1.77}, "dipole_moment_D": 1.39, "highest_filled_level_eV": -6.29, "orbital_gap_eV": 6.07, "zero_point_energy_kJ_per_mol": 414.6, "entropy_at_298_K_J_per_mol_K": 385, "strongest_harmonic_infrared_bands_[cm⁻¹,km/mol]": [[1007, 104], [1247, 52], [2973, 166], [3047, 64], [3128, 54]], "atoms_Å": "P 0.000 0.000 0.000; C -0.302 -0.291 1.797; H 0.465 0.236 2.369; H -1.283 0.058 2.129; H -0.207 -1.355 2.017; C -0.451 1.776 -0.058; H 0.312 2.339 0.483; H -1.422 1.998 0.393; H -0.452 2.113 -1.095; C -2.680 -0.584 -0.300; N -1.330 -0.719 -0.788; C -1.088 -1.995 -1.421; H -2.847 0.412 0.110; H -2.925 -1.320 0.481; H -3.389 -0.725 -1.121; H -1.254 -2.847 -0.744; H -0.059 -2.039 -1.778; H -1.757 -2.121 -2.279"}}, {"species": "PMe2", "name": "dimethylphosphorus", "formula": "C2H6P", "spin": "doublet", "⟨S²⟩_in_ωB97M-V": 0.753, "starts_relaxed": {"by the learned potential": 16, "by DFT, until clearly higher": 1}, "in_PBE0-D3(BJ)": {"bonds_to_the_centre": [{"ligand": "Me", "count": 2, "distances_Å": {"P–C": 1.839}, "bond_order": 1.02, "relaxed_force_constant_N_per_m": 285, "ligand's_intrinsic_charge_e": -0.17}], "angles_degrees": {"C–P–C": [98]}, "centre's_charge_e": {"intrinsic": 0.34, "Bader": 1.01}, "centre's_intrinsic_spin_population": 0.97, "dipole_moment_D": 1.52, "highest_filled_level_eV": -5.94, "orbital_gap_eV": 3.81, "zero_point_energy_kJ_per_mol": 193.1, "entropy_at_298_K_J_per_mol_K": 293, "strongest_harmonic_infrared_bands_[cm⁻¹,km/mol]": [[718, 21], [967, 27], [1459, 22], [3030, 22], [3103, 15]], "atoms_Å": "P 0.000 0.000 0.000; C 0.549 -0.385 -1.713; H -0.306 -0.633 -2.349; H 1.062 0.476 -2.142; H 1.233 -1.237 -1.720; C -0.792 -1.613 0.393; H -1.197 -1.593 1.405; H -0.068 -2.429 0.323; H -1.608 -1.826 -0.304"}}, {"species": "NMe2", "name": "dimethylaminyl radical", "formula": "C2H6N", "smiles": "C[N]C", "spin": "doublet", "⟨S²⟩_in_ωB97M-V": 0.754}], "run_times": ["search over shapes, conformers and spins, with the learned potential OrbMol-v2, 3 runs (9 to 18 atoms): 11 to 41 s each on 4 vCPUs (AMD EPYC).", "PBE0-D3(BJ) relaxations and vibrations, in the DFT code (18 atoms): 82 s on 8 vCPUs (AMD EPYC).", "single points in four functionals, with PBE0's charges and bond orders, in the DFT code (18 atoms): 63 s on 8 vCPUs (AMD EPYC).", "PBE0-D3(BJ) relaxations and vibrations, in the DFT code, 2 runs (9 atoms): 16 to 53 s each on 4 vCPUs (AMD EPYC).", "single points in four functionals, with PBE0's charges and bond orders, in the DFT code, 2 runs (9 atoms): 31 to 57 s each on 4 vCPUs (AMD EPYC).", "CCSD(T) in a triple-zeta basis, and MP2 in a quadruple-zeta one, in the DFT code (18 atoms): 182 s on 16 vCPUs (AMD EPYC).", "CCSD(T) in a triple-zeta basis, and MP2 in a quadruple-zeta one, in the DFT code, 2 runs (9 atoms): 28 to 36 s each on 8 vCPUs (AMD EPYC).", "PBE0-D3(BJ) single points of the two unrelaxed fragments, in the DFT code (9 atoms): 8 s on 4 vCPUs (AMD EPYC)."]}